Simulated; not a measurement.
{"formula": "Fr4AtBr3", "space_group": "Cmmm", "property": "refractive index and optical absorption", "method": {"name": "r²SCAN+rVV10 by independent particles, moved to HSE06's gap, without excitons, local fields, phonons or spin–orbit coupling", "program": "dft", "known_error": "In our tests on 54 crystals with direct gaps over 1.2 eV, it missed the refractive index measured below the gap by 3% on average, while Abbe numbers were about a quarter too high, and absorption near the edge was often only half the measured."}, "notes": ["If p, d or f levels of At form a band edge, spin–orbit coupling mixes them, which can brighten a weak or forbidden transition, though not one that parity forbids, and can shrink the spread between polarisations.", "The onsets rest on HSE06's gap, which is too narrow in such halides, and leave out excitons, which lower a real edge and so take back part of that error. In our tests on five, that gap lay from 1.5 eV under the measured edge of absorption to 0.3 above it.", "The remaining notes are on the crystal's structure and ground state.", "Nearly all the compounds of At and Fr from which the hull is built are copies of like elements' compounds, so a missing competing phase is likelier than usual.", "Spin–orbit coupling, left out unless a result names it, is strong in At. In our r²SCAN tests it raised four astatides' formation energies by 0.2 eV per At atom, lowered KAtF₄'s by as much, and narrowed the astatides' gaps by up to 0.9 eV.", "The gap in r²SCAN+rVV10 is typically 20 to 30% too narrow, by our tests.", "With spin–orbit coupling a gap in r²SCAN+rVV10 is usually too narrow, so it needn't be nearer the real one than the gap without."], "caution": "Some of these results are doubtful; see the notes after them.", "values": {"refractive_index_at_long_wavelengths": 1.7, "electronic_permittivity": 2.88, "refractive_index_at_589_nm": 1.73, "birefringence_at_long_wavelengths": 0.002, "birefringence_at_589_nm": 0.003, "abbe_number": 29, "onset_of_direct_absorption_at_1_per_μm_eV": 4.34, "onset_above_band_gap_eV": 0.17, "onset_of_direct_absorption_at_10_per_μm_eV": 5.31, "direct_absorption_at_589_nm_per_μm": 0, "efficiency_of_an_ideal_solar_cell_0.5_μm_thick_by_direct_absorption_percent": 0.0}, "structure": {"cell": {"a": 10.65, "b": 15.058, "c": 5.318}, "sites": [["Fr", "4g", 0.2335, 0, 0], ["Fr", "4j", 0, 0.2421, 0.5], ["At", "2c", 0.5, 0, 0.5], ["Br", "2d", 0, 0, 0.5], ["Br", "4e", 0.25, 0.25, 0]], "relaxed_in": "r²SCAN+rVV10", "starting_structure": "a guess, made by putting other elements into another crystal's structure, with its cell estimated from like compounds, by learned potentials and a fit to DFT's volumes"}, "ground_state": {"method": "r²SCAN+rVV10", "program": "dft", "energy_above_hull_meV_per_atom": 67, "magnetic_order": "none"}, "notes_on_the_results": {"notes": ["Every transition is moved up by 0.53 eV, which makes the least direct gap 4.17 eV, as in HSE06. That is also its band gap.", "The transition across r²SCAN+rVV10's least direct gap, at Γ, is weak: its Kane energy 2|p|²/m is 0.99 eV, as a mean over polarisations (0.00 along a, 0.00 along b and 3.0 along c). The first transition at that point whose mean Kane energy is 1 eV or more lies 0.16 eV higher.", "Some polarisation reaches 1 per μm at 4.22 eV, and at 4.37 eV all of them do, a spread of 0.16 eV. By axis, it is first reached at 4.37 eV along a, 4.35 eV along b and 4.22 eV along c.", "Up to 11 eV, the mean ε₂, smoothed by 0.1 eV, has peaks of 3.0 at 6.8 eV and 3.3 at 9.1 eV.", "Spin–orbit coupling, which is left out, narrows the least direct gap by 0.76 eV, and may move the onsets by as much."]}, "run_times": {"this_property": ["HSE06 single point with band energies (8 atoms, 12 k-points, bands at 4 k-points): 15 s on 16 vCPUs (Intel Xeon).", "r²SCAN+rVV10 single point with independent-particle optics, 2 runs (8 atoms, 54 k-points): 57 s (1 k-point for the optics, 30 empty bands) and 8.8 min (69 empty bands, k·p interpolation between the k-points) on 4 vCPUs (Intel Xeon).", "Together these used 43 vCPU-minutes."]}}